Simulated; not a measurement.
{"formula": "MgCl2·2H2O", "space_group": "C2/m", "property": "electric field gradients and quadrupole couplings", "method": {"name": "r²SCAN+rVV10", "program": "dft", "known_error": "In our tests on 74 crystals, 83 quadrupole couplings of various elements lay typically 10% from the measured ones, and within 25% four times in five, though small ones can be far off."}, "notes": ["The gradients are for atoms at rest. Vzz is the tensor's principal value of largest size. A coupling is the size of eQVzz/h, for the isotope's tabulated quadrupole moment Q (Stone, IAEA, INDC(NDS)-0833, 2021).", "Our tests had no ²H. Where water or a CH₃, NH₃ or NH₄ group turns, a measured coupling is an average, and can be far smaller.", "The remaining notes are on the crystal's structure and ground state.", "The gap in r²SCAN+rVV10 is typically 20 to 30% too narrow, by our tests."], "caution": "Some of these results are doubtful; see the notes after them.", "values": {"sites": {"Mg": {"Vzz_1e21_V_per_m2": -2.26, "asymmetry": 0.21, "isotope": "25Mg", "quadrupole_coupling_size_MHz": 10.9, "highest_NQR_line_MHz": 3.24}, "O": {"Vzz_1e21_V_per_m2": -15.5, "asymmetry": 0.67, "isotope": "17O", "quadrupole_coupling_size_MHz": 9.59, "highest_NQR_line_MHz": 2.68}, "H": {"Vzz_1e21_V_per_m2": 3.78, "asymmetry": 0.14, "isotope": "2H", "quadrupole_coupling_size_MHz": 0.261, "highest_NQR_line_MHz": 0.205}, "Cl": {"Vzz_1e21_V_per_m2": 3.04, "asymmetry": 0.89, "Vzz_axis": "at 49° to the line to its nearest atom, an H", "isotope": "35Cl", "quadrupole_coupling_size_MHz": 6.0, "highest_NQR_line_MHz": 3.37}}}, "structure": {"cell": {"a": 7.2, "b": 8.464, "c": 3.627, "beta": 98.17}, "sites": [["Mg", "2a", 0, 0, 0], ["O", "4g", 0, 0.2385, 0], ["H", "8j", 0.0836, 0.3072, 0.1628], ["Cl", "4i", 0.2451, 0, 0.5536]], "relaxed_in": "r²SCAN+rVV10", "starting_structure": "a measured one from the Crystallography Open Database"}, "ground_state": {"method": "r²SCAN+rVV10", "program": "dft", "energy_above_hull_meV_per_atom": 0, "magnetic_order": "none"}, "notes_on_the_results": {"notes": ["By Löwdin's projections, Cl's p orbital along the axis of Vzz holds 1.88 electrons, and the two across it 1.92 each on average. These counts move charge from anions to cations, so they compare only between sites with like neighbours, and to about 0.03 electron. In our tests an imbalance of under 0.2 electron followed the gradient poorly.", "Where the asymmetry is near 1, Vzz's sign and axis say little."]}, "run_times": {"this_property": ["r²SCAN+rVV10 single point with electric field gradients (9 atoms, 360 k-points): 9 s on 4 vCPUs (AMD EPYC).", "r²SCAN+rVV10 single point (9 atoms, 360 k-points): 13 s on 4 vCPUs (AMD EPYC).", "Together these used 88 vCPU-seconds."]}}